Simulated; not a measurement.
{"formula": "Sr3Mn2AlO9", "space_group": "P-3m1", "property": "electric field gradients and quadrupole couplings", "method": {"name": "r²SCAN+U (U = 1.7 eV on Mn)", "program": "dft", "known_error": "In our tests on 74 crystals, none a known magnet or with a U, 83 quadrupole couplings lay typically 10% from the measured ones, but small ones can be far off, and in four salts with nearly degenerate d orbitals Fe's Mössbauer splittings were mostly 1.6 to 3 times too large."}, "notes": ["The gradients are for atoms at rest. Vzz is the tensor's principal value of largest size. A coupling is the size of eQVzz/h, for the isotope's tabulated quadrupole moment Q (Stone, IAEA, INDC(NDS)-0833, 2021). A site's number counts its element's sites in the structure's order.", "The gradients are those of the magnetic state, whose order, uneven filling of the orbitals or slight distortion can give a site a gradient or an asymmetry that the structure's symmetry forbids. Where it makes a site's atoms differ, the largest is given. An NQR line leaves out the hyperfine field of that order, which would split it.", "The remaining notes are on the crystal's structure and ground state.", "r²SCAN+U can choose the wrong magnetic order, or give one to a crystal that really has none."], "caution": "Some of these results are doubtful; see the notes after them.", "structure": {"cell": {"a": 5.372, "c": 6.589}, "sites": [["Sr", "1a", 0, 0, 0], ["Sr", "2d", "1/3", "2/3", 0.3316], ["Mn", "2d", "1/3", "2/3", 0.8295], ["Al", "1b", 0, 0, 0.5], ["O", "3e", 0.5, 0, 0], ["O", "6i", 0.1673, 0.8327, 0.6669]], "relaxed_in": "r²SCAN+U (U = 1.7 eV on Mn)", "starting_structure": "a calculated one from the Alexandria database"}, "values": {"sites": {"Sr1": {"Vzz_1e21_V_per_m2": -0.05, "asymmetry": 0.0, "isotope": "87Sr", "quadrupole_coupling_size_MHz": 0.346, "highest_NQR_line_MHz": 0.058}, "Sr2": {"Vzz_1e21_V_per_m2": 0.11, "asymmetry": 0.0, "isotope": "87Sr", "quadrupole_coupling_size_MHz": 0.785, "highest_NQR_line_MHz": 0.131}, "Mn": {"Vzz_1e21_V_per_m2": -0.05, "asymmetry": 0.0, "isotope": "55Mn", "quadrupole_coupling_size_MHz": 0.382, "highest_NQR_line_MHz": 0.115}, "Al": {"Vzz_1e21_V_per_m2": 0.03}, "O1": {"Vzz_1e21_V_per_m2": 10.0, "asymmetry": 0.02, "isotope": "17O", "quadrupole_coupling_size_MHz": 6.2, "highest_NQR_line_MHz": 1.86}, "O2": {"Vzz_1e21_V_per_m2": 7.26, "asymmetry": 0.02, "isotope": "17O", "quadrupole_coupling_size_MHz": 4.49, "highest_NQR_line_MHz": 1.35}}}, "ground_state": {"method": "r²SCAN+U", "program": "dft", "energy_above_hull_meV_per_atom": 38, "magnetic_order": "antiferromagnetic", "kind_of_order_is_decided_in_this_method": false}, "notes_on_the_results": {"notes": ["By Löwdin's projections, Al's p orbital along the axis of Vzz holds 0.44 electrons, and the two across it 0.44 each on average. These counts move charge from anions to cations, so they compare only between sites with like neighbours, and to about 0.03 electron. In our tests an imbalance of under 0.2 electron followed the gradient poorly.", "At Sr1, Sr2, Mn, O1 and O2, a coarser mesh of k-points may change the gradient by up to a quarter, or by 0.04 × 10²¹ V/m² where it is small.", "At Al the asymmetry comes out as 0.00, with Vzz along c, and 27Al's coupling and highest NQR line as 0.118 and 0.035 MHz. Only Vzz is given as a value, and it shows only that the gradient is near zero, since in a metal so small a one may be mostly the k-mesh's noise.", "The remaining notes are on the crystal's structure and ground state.", "The magnetic order is undecided, since the lowest states are too close to rank with confidence.", "The electrons with a U may settle in several states, and this is the lowest that a search found in this cell.", "The ground state's Fermi level lies about 0.2 eV below a gap of about 1.5 eV, with 2 holes between them for every 30 atoms.", "The crystal comes out as a metal with its U, which suits insulators: a U favours moments, and an order of charges or orbitals that would open a gap can be missed."]}, "run_times": {"this_property": ["r²SCAN+U single point with electric field gradients, 2 runs (30 atoms, spin-polarised): 48 s (400 k-points) and 56 s (243 k-points) on 16 vCPUs (Intel Xeon).", "r²SCAN+U single point (30 atoms, 243 k-points, spin-polarised): 44 s on 16 vCPUs (Intel Xeon).", "Together these used 39 vCPU-minutes."]}}